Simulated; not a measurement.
{"formula": "InCr2Se4", "space_group": "Fd-3m", "property": "magnetic ground state among collinear orders", "method": {"name": "r²SCAN", "program": "dft", "known_error": "On metals of V to Ni other than oxides and halides in our tests, it told rightly whether a magnet has a net moment or is an antiferromagnet in 82 of 96, made strong magnets' net moments 14% too large on average, and gave moments to 13 of 22 that have no magnetic order. Its competing phases and elements may have used any of our builds. Put on one zero, their energies agreed within 0.13 meV per atom in nine of ten, but about one magnetic run in fifty ended in another state."}, "notes": ["The moments are spins alone, and a site's is that within a sphere whose radius is about 0.4 of its atom's shortest bond.", "The polarisation is averaged over about 0.1 eV.", "Moments that are too large can reverse the polarisation's sign, as they do in iron.", "In our tests r²SCAN made most magnetic metals' net moments too large, a few by over half. A weak moment can be several times too large, and even a large one may not be real.", "Without a U, r²SCAN can turn an insulating sulfide or selenide with moments into a metal, as r²SCAN did GaV₄S₈ in our tests, though most such metals had no gap in HSE06 either."], "caution": "Some of these results are doubtful; see the notes after them.", "values": {"magnetic_order": "ferromagnetic", "kind_of_order_is_decided_in_this_method": true, "net_moment_μB_per_formula_unit": 6.82, "magnetisation_T": 0.49, "site_moments_μB": {"In": 0.06, "Cr": 3.25, "Se": -0.1}, "spin_polarisation_at_fermi_level_percent": 78, "list_of_orders": [{"order": "parallel spins", "energy_meV_per_magnetic_atom": 0}, {"order": "spins opposed in 1/4 of the Cr–Cr pairs at 3.86 Å and half at 6.69 Å", "energy_meV_per_magnetic_atom": 57}, {"order": "spins opposed in 1/3 of the Cr–Cr pairs at 3.86 Å and 2/3 at 6.69 Å", "energy_meV_per_magnetic_atom": 65}, {"order": "spins opposed in 2/3 of the Cr–Cr pairs at 3.86 Å and 2/3 at 6.69 Å", "energy_meV_per_magnetic_atom": 84}]}, "structure": {"origin_choice": 2, "cell": {"a": 10.925}, "sites": [["In", "8a", 0.125, 0.125, 0.125], ["Cr", "16d", 0.5, 0.5, 0.5], ["Se", "32e", 0.2641, 0.2641, 0.2641]], "relaxed_in": "r²SCAN", "starting_structure": "a calculated one from the Open Quantum Materials Database"}, "ground_state": {"method": "r²SCAN", "program": "dft", "energy_above_hull_meV_per_atom": 12}, "notes_on_the_results": {"notes": ["By their coarse meshes of k-points, the list's energies can be several meV off.", "This is the lowest state found from five collinear starts. The list's distances and energies, per Cr, are from rougher runs with fewer k-points, on the structure relaxed from parallel spins. With the two compared states relaxed and with the full k-points, the best other state lies 51 meV per Cr higher. The list leaves out further states, from +116 up."]}}